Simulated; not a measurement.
{"formula": "KNiPdBr6", "space_group": "C2", "property": "effective masses", "method": {"name": "r²SCAN+U+rVV10 without spin–orbit coupling or phonons, as the bare bands' conductivity masses, averaged over each edge's carriers at 300 K", "program": "The DFT code and BoltzTraP2 26.3.1"}, "notes": ["A carrier's mass is the harmonic mean over directions.", "The distance to the next band is the least at one k-point, among the states within 0.1 eV of the edge.", "The moments are held in their order, which a real crystal may have lost at 300 K. Another order, even of nearly the same energy, can halve or double a heavy mass.", "Values are capped at 50 mₑ. A heavier mass is only rough, and the interpolation's noise can make it far too light.", "These masses can depend strongly on the U, and with the same U two codes differed by a quarter in one of our tests. Real carriers in such a crystal may hop as small polarons, which are left out.", "The remaining notes are on the crystal's structure and ground state.", "r²SCAN+U+rVV10 can choose the wrong magnetic order, or give one to a crystal that really has none."], "caution": "Some of these results are doubtful; see the notes after them.", "values": {"electron_mass_mₑ": 6.8, "electron_masses_by_direction_mₑ": {"along b": 2.7, "normal to the bc plane": 15, "along c": "over 50"}, "electron_density_of_states_mass_mₑ": 8.9, "effective_density_of_conduction_states_at_300_K_per_cm3": 6.6e+20, "distance_to_the_next_conduction_band_of_its_spin_eV": 0.12, "hole_mass_mₑ": 4.0, "hole_masses_by_direction_mₑ": {"along a": 1.7, "along b": 7.0, "normal to the ab plane": "over 50"}, "hole_density_of_states_mass_mₑ": 4.1, "effective_density_of_valence_states_at_300_K_per_cm3": 2.1e+20, "distance_to_the_next_valence_band_of_its_spin_eV": 0.78}, "structure": {"cell": {"a": 6.706, "b": 11.152, "c": 7.188, "beta": 91.88}, "sites": [["K", "2a", 0, 0, 0], ["Ni", "2b", 0, 0.3336, 0.5], ["Pd", "2b", 0, 0.6715, 0.5], ["Br", "4c", 0.1332, 0.5071, 0.7011], ["Br", "4c", 0.1774, 0.1903, 0.7159], ["Br", "4c", 0.1829, 0.8241, 0.6933]], "relaxed_in": "r²SCAN+U+rVV10 (U = 2.4 eV on Ni)", "starting_structure": "a calculated one from the Alexandria database"}, "ground_state": {"method": "r²SCAN+U+rVV10", "program": "dft", "energy_above_hull_meV_per_atom": 74, "magnetic_order": "antiferromagnetic", "kind_of_order_is_decided_in_this_method": false}, "notes_on_the_results": {"notes": ["Electrons: 2.70 mₑ along b, 15.1 normal to the bc plane and 190 along c, with a harmonic mean of 6.80. Their density-of-states mass, with all bands and valleys, is 8.87 mₑ. At the edge's own wavevector, the next band of its spin lies 0.31 eV higher. Among the states within 0.1 eV of the edge, that vertical distance falls to about 0.12 eV.", "Holes: 1.67 mₑ along a, 6.97 along b and 2300 normal to the ab plane, with a harmonic mean of 4.04. Their density-of-states mass, with all bands and valleys, is 4.08 mₑ. At the edge's own wavevector, the next band of its spin lies 0.86 eV lower. Among the states within 0.1 eV of the edge, that vertical distance falls to about 0.78 eV.", "The gap of these bands, 0.50 eV, is well under HSE06's, 1.35, but HSE06 can overstate the gaps of such compounds, so either may be the nearer.", "The real crystal may be a metal, without these band edges.", "The magnetic cell is twice as large as the crystal's primitive cell. That folds the bands, so the next band can be the same one, brought from another wavevector.", "The remaining notes are on the crystal's structure and ground state.", "The magnetic order is undecided, since the lowest states are too close to rank with confidence.", "The gap depends on the order: in r²SCAN+U+rVV10 and on the same k-points, another state, with a net moment of 3.0 μB per formula unit, has a gap that is 0.08 eV narrower.", "The crystal has moments on Pd, which has no U, and in our tests on such compounds the gap in r²SCAN+U+rVV10 was typically a third of HSE06's."], "on_the_method": {"known_error": "We have no test on magnets or on bands as narrow as its electrons' and holes', whose masses depend strongly on the functional and the U, and whose real carriers often hop as small polarons."}}, "run_times": {"this_property": ["r²SCAN+U+rVV10 single point with band energies, 6 runs (18 atoms, 96 k-points, spin-polarised): from 35 s (bands at 1 k-point) to 5.2 min (bands at 320 k-points) on 16 vCPUs, summing to 13 min.", "BoltzTraP2, band interpolation and Boltzmann transport (18 atoms, 8 bands, 245 irreducible k-points): 3 s on 4 vCPUs (AMD EPYC).", "Together these used 3.6 vCPU-hours."]}}